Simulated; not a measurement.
{"formula": "TiNb(PO4)3", "space_group": "R3c", "property": "Seebeck coefficient against doping and temperature", "of": {"carriers": "holes"}, "method": {"name": "Boltzmann equation at a constant relaxation time, on r²SCAN's bands with spin–orbit coupling", "program": "The DFT code and BoltzTraP2 26.3.1", "known_error": "In our only tests with gaps over 1 eV in r²SCAN, on three oxides and TiCoSb, whose gaps reach 2.2 eV, it fell short of all 14 measured coefficients, typically by a third."}, "notes": ["BoltzTraP2 interpolated the bands from 39 k-points that symmetry leaves distinct, and misses further points near the edges by about 3 meV.", "Each mass is that of one parabolic band with as many holes and the same conductivity or Seebeck coefficient.", "The values without an axis are for grains of all orientations side by side.", "While one sign of carrier conducts, the coefficient depends on how the relaxation time changes with energy, and not on its length. The second set of values has scattering in proportion to the density of states, which in doped crystals missed measurements by more, nearly always falling short, and sometimes had the wrong sign.", "Doping only moves the Fermi level in the static crystal's bands, which is crude at 10²¹ per cm³. Phonon drag and polarons are left out, and whether the crystal can be so doped or so heated isn't calculated.", "The remaining notes are on the crystal's structure and ground state.", "In a wide-gap oxide of Ti, V, Nb, Ta, Mo or W, the gap in r²SCAN is typically 0 to 15% below the measured edge of absorption, by our tests."], "caution": "Some of these results are doubtful; see the notes after them.", "values": {"net_doping_per_cm3": [1e+18, 1e+19, 1e+20, 1e+21], "seebeck_coefficient_microvolt_per_K": {"300 K": [722, 524, 330, 146], "600 K": [793, 594, 396, 200], "900 K": [829, 630, 432, 235]}, "seebeck_coefficient_with_scattering_by_density_of_states_microvolt_per_K": {"300 K": [611, 414, 224, 95], "600 K": [742, 544, 348, 167], "900 K": [796, 598, 400, 208]}, "seebeck_coefficient_by_axis_microvolt_per_K": {"a": {"300 K": [712, 514, 320, 143], "600 K": [788, 590, 392, 196], "900 K": [825, 626, 428, 230]}, "c": {"300 K": [744, 546, 348, 151], "600 K": [801, 602, 404, 206], "900 K": [836, 638, 439, 241]}}, "conductivity_over_relaxation_time_1e18_per_ohm_m_s": {"300 K": [0.0049, 0.049, 0.48, 4.0], "600 K": [0.0031, 0.031, 0.31, 2.8], "900 K": [0.0024, 0.024, 0.23, 2.2]}, "conductivity_over_relaxation_time_by_axis_1e18_per_ohm_m_s": {"a": {"300 K": [0.005, 0.05, 0.48, 3.8], "600 K": [0.003, 0.03, 0.3, 2.7], "900 K": [0.0022, 0.022, 0.22, 2.1]}, "c": {"300 K": [0.0047, 0.047, 0.47, 4.3], "600 K": [0.0033, 0.033, 0.33, 3.1], "900 K": [0.0026, 0.026, 0.26, 2.4]}}, "fermi_level_below_the_valence_band_top_eV": {"300 K": [-0.15, -0.09, -0.03, 0.04], "600 K": [-0.37, -0.25, -0.13, 0.0], "900 K": [-0.6, -0.43, -0.25, -0.06]}, "conductivity_mass_in_electron_masses": {"300 K": [5.8, 5.8, 5.9, 7.1], "600 K": [9.0, 9.0, 9.1, 10], "900 K": [12, 12, 12, 13]}, "seebeck_mass_in_electron_masses": {"300 K": [5.9, 5.9, 6.0, 5.9], "600 K": [5.1, 5.1, 5.1, 4.8], "900 K": [4.5, 4.5, 4.5, 4.3]}, "highest_power_factor_over_relaxation_time_1e10_W_per_m_K2_s": {"300 K": 8.9, "600 K": 11, "900 K": 12}, "doping_at_that_power_factor_per_cm3": {"300 K": 7e+20, "600 K": 1e+21, "900 K": 1e+21}, "seebeck_coefficient_at_that_power_factor_microvolt_per_K": {"300 K": 176, "600 K": 200, "900 K": 235}, "gap_of_these_bands_eV": 3.34}, "structure": {"cell": {"a": 8.625, "c": 22.028}, "sites": [["Ti", "6a", 0, 0, 0.0001], ["Nb", "6a", 0, 0, 0.2186], ["P", "18b", 0.0078, 0.2852, 0.1079], ["O", "18b", 0.0283, 0.2015, 0.7666], ["O", "18b", 0.0336, 0.1981, 0.0522], ["O", "18b", 0.1647, 0.4705, 0.8313], ["O", "18b", 0.1697, 0.4694, 0.1175]], "relaxed_in": "r²SCAN", "starting_structure": "a calculated one from the Materials Project"}, "ground_state": {"method": "r²SCAN", "program": "dft", "energy_above_hull_meV_per_atom": 0, "magnetic_order": "none"}, "notes_on_the_results": {"notes": ["The holes are so heavy that they may hop rather than move in bands, which the calculation assumes.", "The bands have a gap of 3.34 eV, against a gap of 3.35 eV without spin–orbit coupling.", "Within 0.3 eV of their top, the valence bands have maxima at Γ (one valley), at Γ (one valley, shared by 2 bands, 0.05 eV lower), at a point near k = (0.35, 0, 1.3) (6 valleys, 0.21 eV lower), at a point near k = (0, 0, 1.1) (2 valleys, 0.25 eV lower) and further off at other points. Here k is in the reciprocal axes of the conventional cell. Valleys with a barrier of under 15 meV between them count as one.", "The highest power factor is sought among the dopings of 10¹⁷ to 10²¹ per cm³ that give the coefficient the carriers' own sign, and leave the Fermi level within 0.5 eV of the gap. At 600 and 900 K it is still rising at one of those limits."]}, "run_times": {"this_property": ["r²SCAN+SOC single point with band energies, 2 runs (34 atoms, 25 k-points): 36 s (bands at 16 k-points) and 48 s (bands at 59 k-points) on 16 vCPUs.", "BoltzTraP2, band interpolation and Boltzmann transport (34 atoms, 54 bands, 39 irreducible k-points): 8 s on 4 vCPUs (Intel Xeon).", "BoltzTraP2, band interpolation and search for valleys (34 atoms, 54 bands, 39 irreducible k-points): 3 s on 4 vCPUs (Intel Xeon).", "Together these used 23 vCPU-minutes."]}}